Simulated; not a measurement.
{"material": "amorphous Si₇₉Mg₁₆Ta₅ oxide", "family": "silicate, aluminate and oxynitride glasses", "design": {"Al": 0, "Mg": 16, "Sr": 0, "La": 0, "Y": 0, "Sc": 0, "Ta": 5, "Ti": 0, "nitrogen": 0}, "nominal_atomic_percent": {"Si": 27.57, "Mg": 5.58, "Ta": 1.75, "O": 65.1}, "method": "A learned potential (a NEP fitted to r²SCAN) cooled 16 melts of about 401 atoms from 4049 K at 7 K/ps in LAMMPS. Anions were kept from pairing in the melts, and any percentage of N in the name is of the anions. The densities and neighbours are the potential's, at 300 K, over the 16 that stayed amorphous. The mean coordination counts the anions around a cation, which lie within 2.7 Å of Mg, 2.1 Å of Si and 2.6 Å of Ta. The neighbours are counted in the same way. The rest are means over small cells, which the potential quenched faster. r²SCAN in the DFT code relaxed the atoms without spin, in a cell whose volume the potential had set, and HSE06 was run on the result. A gap lies between a cell's highest filled and lowest empty levels at Γ, so tail and defect states count. The formation energy is from the elements' crystals and O₂ and N₂ molecules, with no correction. The quench is many orders of magnitude faster than any real melt's, and the glass has no hydrogen or pores, so a deposited film may be denser or lighter. This composition may crystallise or unmix when it is really melted.", "check_against_measurements": {"summary": "This method's density was compared with 56 measurements on bulk silicate, aluminate and oxynitride glasses, of which 23 were new after the potential's last refit. It was 4% low on average and 11% low at worst, in the only glass with Ta, and a change between two glasses was off by 3.7% (root mean square). Only one glass had Ti, and every one with nitrogen also had Mg, Sr, Sc, Y or La. The number density is the same quantity over the known mean mass, so it has the same errors. No deposited film was compared, and nor was any gap, formation energy or coordination number.", "properties": {"density": {"bar": "met", "least_change_taken_as_resolved": "8%"}, "number density": {"bar": "met", "least_change_taken_as_resolved": "8%"}}}, "density_g_per_cm3": {"mean": 2.571, "standard_error": 0.016}, "atoms_per_nm3": {"mean": 68.273, "standard_error": 0.354}, "mean_coordination": {"mean": 4.128, "standard_error": 0.007}, "formation_energy_ev_per_atom": {"mean": -2.906, "standard_error": 0.004}, "r2scan_gap_ev": {"mean": 4.204, "standard_error": 0.137}, "hse06_gap_ev": {"mean": 5.406, "standard_error": 0.143}, "each_glass_density_g_per_cm3": [2.504, 2.467, 2.436, 2.642, 2.614, 2.581, 2.665, 2.557, 2.565, 2.596, 2.542, 2.548, 2.619, 2.558, 2.616, 2.62], "neighbours": {"Mg": {"O": {"number": 4.444, "distance_angstrom": 2.072}}, "Si": {"O": {"number": 4.001, "distance_angstrom": 1.626}}, "Ta": {"O": {"number": 5.125, "distance_angstrom": 1.959}}}, "small_cells": {"asked": 6, "relaxed": 6, "with_hse06": 6, "whose_relaxation_ended_early": 0, "with_crystalline_order": 0}, "run_times": ["a learned potential's quench at 7 K/ps in LAMMPS, 4 melts to a run, 4 runs (400 to 402 atoms): 4,644 to 5,069 s each on 4 vCPUs (AMD EPYC).", "a learned potential's quench of 6 small cells in LAMMPS (81 atoms): 293 s on 4 vCPUs (AMD EPYC).", "r²SCAN relaxation, 6 runs (81 to 83 atoms): 34 to 66 s each on 16 vCPUs (AMD EPYC, Intel Xeon).", "r²SCAN single point, 6 runs (81 to 83 atoms): 9 to 15 s each on 16 vCPUs (AMD EPYC, Intel Xeon).", "HSE06 single point, 6 runs (81 to 83 atoms): 15 to 30 s each on 16 vCPUs (AMD EPYC, Intel Xeon)."]}